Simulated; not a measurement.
{"formula": "Ti2Pd4Cu3", "space_group": "C2/m", "property": "Bader charges", "method": {"name": "r²SCAN, with Bader's analysis of the density", "program": "our DFT code", "known_error": "In our tests on over 100 crystals, our DFT code's and VASP's mean charges of an element differed by 0.01 e in the median, and by about 0.3 e at most, in perchlorates, where our DFT code's match a calculation with all the electrons."}, "notes": ["Sites are numbered by element in the order of the structure's list, and are given only where an element's atoms differ by 0.05 e or more.", "A Bader charge is not an oxidation state: in a salt it's usually smaller, and in an alloy it also counts how the atoms share the space.", "Our own script averages the atoms' charges, and gives any maximum of the density on a bond between two like atoms of a non-metal or metalloid to those atoms.", "Electrons between the atoms, as in an electride, count as an atom's unless the density has a maximum there."], "structure": {"cell": {"a": 8.389, "b": 3.831, "c": 8.06, "beta": 106}, "sites": [["Ti", "4i", 0.3278, 0, 0.773], ["Pd", "4i", 0.0116, 0, 0.3341], ["Pd", "4i", 0.336, 0, 0.1112], ["Cu", "2a", 0, 0, 0], ["Cu", "4i", 0.3373, 0, 0.4495]], "relaxed_in": "r²SCAN", "starting_structure": "a calculated one from the Alexandria database"}, "values": {"mean_charges_e": {"Ti": 1.53, "Pd": -0.68, "Cu": -0.12}, "charges_of_unlike_sites_e": {"Pd1": -0.65, "Pd2": -0.7, "Cu1": -0.07, "Cu2": -0.14}, "mean_basin_volumes_Å3": {"Ti": 9.5, "Pd": 17.0, "Cu": 12.5}}, "ground_state": {"method": "r²SCAN", "program": "our DFT code", "energy_above_hull_meV_per_atom": 36, "magnetic_order": "none"}, "run_times": {"this_property": ["Our DFT code, r²SCAN single point with Bader charges (9 atoms, 768 k-points): 22 s on 16 vCPUs (AMD EPYC)."]}}